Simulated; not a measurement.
{"formula": "Na4Y3InO8", "space_group": "R-3m", "property": "orbital make-up of the electronic states", "method": {"name": "r²SCAN, with Löwdin's projections of the states", "program": "our DFT code", "known_error": "In our tests on 61 crystals, our DFT code and VASP agreed within 0.05 eV on a centre and 1 point on a share nine times in ten, but another choice of orbitals often changes a share by 10 to 60% of itself, and typically moves a centre by 0.1 eV, or by 0.3 for an early metal's d and 0.7 for a metal's p."}, "notes": ["Our DFT code projects the states on free atoms' orbitals, made orthogonal by Löwdin's method, and our own script averages over energy, so counts and shares are approximate.", "A shell's centre is the mean energy of the middle 80% of its filled states, over all its element's atoms, and its marks are the means around their 10% and 90% points. Its count includes its share of the bonds, so a formally empty shell has one too.", "What a shell has below the lowest energy that is counted, as in the 2s bands of N, O and F, is left out, so its count can be short.", "Energies are from the valence-band top, and states are counted down to −12 eV, or −17 for In 5s. A shell may have gaps between its marks, so its centre is a mean and needn't be a level. Weight in a distant band can pull a mark far out, and the centre too.", "The shares of the highest filled and the lowest empty state are means over any states that are degenerate with them. Those within 0.3 eV can differ, since a flatter band nearby can outweigh that state.", "The d shell of Y is wide enough to take in part of the neighbours' states, so its weight in the filled states can be too high.", "These states are calculated without spin–orbit coupling, which would split In 5p.", "The remaining notes are on the crystal's structure and ground state.", "The gap in r²SCAN is typically 20 to 30% too narrow, by our tests."], "caution": "Some of these results are doubtful; see the notes after them.", "values": {"filled_shells": {"Y 4d": {"electrons_per_atom": 1.2, "centre_eV": -1.72, "lower_mark_eV": -2.9, "upper_mark_eV": -0.7}, "In 5s": {"electrons_per_atom": 0.6, "centre_eV": -4.79, "lower_mark_eV": -13.7, "upper_mark_eV": -3.8}, "In 5p": {"electrons_per_atom": 0.7, "centre_eV": -2.27, "lower_mark_eV": -2.6, "upper_mark_eV": -1.5}, "O 2p": {"electrons_per_atom": 5.1, "centre_eV": -1.07, "lower_mark_eV": -2.4, "upper_mark_eV": -0.2}}, "shares_within_0.3_eV_of_the_valence_band_top_percent": {"O 2p": 96, "Y 4d": 1, "the rest": 3}, "shares_within_0.3_eV_of_the_conduction_band_bottom_percent": {"In 5s": 28, "Y 4d": 13, "O 2p": 6, "the rest": 52}, "shares_of_the_highest_filled_state_percent": {"O 2p": 96, "the rest": 4}, "shares_of_the_lowest_empty_state_percent": {"In 5s": 27, "Y 4d": 13, "O 2p": 3, "the rest": 57}}, "structure": {"cell": {"a": 6.717, "c": 16.505}, "sites": [["Na", "3a", 0, 0, 0], ["Na", "9e", 0.5, 0, 0], ["Y", "9d", 0.5, 0, 0.5], ["In", "3b", 0, 0, 0.5], ["O", "6c", 0, 0, 0.2372], ["O", "18h", 0.164, 0.836, 0.5719]], "relaxed_in": "r²SCAN", "starting_structure": "a calculated one from the Alexandria database"}, "ground_state": {"method": "r²SCAN", "program": "our DFT code", "energy_above_hull_meV_per_atom": 30, "magnetic_order": "none"}, "notes_on_the_results": {"notes": ["The rest of the states lies in shells that aren't named, such as most elements' outer s, or in no orbital, as between the atoms. At the conduction-band bottom it is so large that the named shells are a poor description. Most metals' empty p shells aren't projected on, so their neighbours' counts and shares take in part of that weight."]}, "run_times": {"this_property": ["Our DFT code, r²SCAN single point with density of states (16 atoms, 5×5×5 k-mesh, 10×10×10 k-mesh for the density of states): 16 s on 16 vCPUs (Intel Xeon)."]}}